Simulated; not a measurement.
{"formula": "BaAg2MnV2O8", "space_group": "P-3", "property": "surface energy and band edges", "of": {"face": "(0 0 0 1)", "termination": "half a plane of Ba, with O at 0.11 Å beneath it as cut"}, "method": {"name": "r²SCAN+U (U = 1.7 eV on Mn and 1 eV on V) on a slab", "program": "dft", "known_error": "Magnets with a gap are untested, and on ten faces of other crystals ionisation energies were on average 0.8 eV too low in r²SCAN and 0.4 eV off in HSE06, and up to 1.7 and 1.1 too low. No slab in those tests had a U."}, "notes": ["The slab was started in the crystal's magnetic order, and no other was tried at the face.", "The band edges are the crystal's own, and leave out the face's states in the gap.", "The moments are sizes, for each element's outermost atoms, however deep those lie. Each is within a sphere whose radius is about 0.4 of its atom's shortest bond, so a change in that bond at the face changes the value by that alone.", "The cut leaves half of one plane on each side, and a face that ends in a whole plane can have very different values.", "The cut breaks 22.4 Ba–O (2.86 to 3.21 Å) and 7.5 Ag–O (2.43 Å) bonds per nm², for the two new faces together.", "With a U, the d or f electrons at a face may have several states, and no other was sought.", "The slab is bare and stoichiometric. A learned potential (PET-OMat) chose its cut and starting positions, from which r²SCAN+U relaxed it, with its middle held. A reconstruction may have been missed.", "The remaining notes are on the crystal's structure and ground state.", "In our tests on oxides, the gap in r²SCAN with a U missed measured ones by 0.5 eV on average, and was about as often too wide as too narrow.", "r²SCAN+U can choose the wrong magnetic order, or give one to a crystal that really has none."], "caution": "The crystal's structure or ground state is in some doubt; see the notes after the results.", "structure": {"cell": {"a": 5.557, "c": 7.286}, "sites": [["Ag", "2d", "1/3", "2/3", 0.3183], ["Ba", "1a", 0, 0, 0], ["Mn", "1b", 0, 0, 0.5], ["V", "2d", "1/3", "2/3", 0.7548], ["O", "2d", "1/3", "2/3", 0.9848], ["O", "6g", 0.0866, 0.3366, 0.6821]], "relaxed_in": "r²SCAN+U (U = 1.7 eV on Mn and 1 eV on V)", "starting_structure": "a measured one from the Crystallography Open Database", "slab": {"atoms": 84, "thickness_A": 21.9, "surface_cell": {"a": 5.56, "b": 9.63, "gamma": 90.0}}}, "values": {"surface_energy_J_per_m2": 0.62, "ionisation_energy_eV": 4.54, "electron_affinity_eV": 1.97, "gap_at_face_eV": 2.33, "empty_surface_states_below_conduction_bottom_eV": 0.23, "tensile_surface_stress_averaged_over_directions_N_per_m": 0.5, "outer_atoms_move_out_from_slab_middle_A": {"Ba": -0.27}, "moment_within_spheres_of_topmost_atoms_μB": {"Mn": 4.14}, "their_moment_within_spheres_in_the_crystal_μB": {"Mn": 4.18}}, "ground_state": {"method": "r²SCAN+U", "program": "dft", "energy_above_hull_meV_per_atom": 8, "magnetic_order": "ferromagnetic", "kind_of_order_is_decided_in_this_method": false}, "notes_on_the_results": {"notes": ["A calculation of the band edges in HSE06 failed.", "The remaining notes are on the crystal's structure and ground state.", "The magnetic order is undecided, since the lowest states are too close to rank with confidence.", "The gap depends on the order: in r²SCAN+U and on the same k-points, another state, with opposed spins and no net moment, has a gap that is 0.06 eV wider."]}, "run_times": {"this_property": ["The learned potential PET-OMat, first guess at the structure, which DFT may not use (14 atoms): 9 s on 4 vCPUs (AMD EPYC).", "The learned potential PET-OMat, screening and relaxations of candidate slabs, 4 runs: from 2.7 min (at most 96 atoms, 1 face) to 11 min (at most 96 atoms, 12 faces) on 16 vCPUs (AMD EPYC), summing to 23 min.", "r²SCAN+U relaxation in a fixed cell, 8 runs (spin-polarised, cell with vacuum): from 63 s (42 atoms, 9 k-points, 8 steps) to 2.8 min (84 atoms, 6 k-points, 8 steps) on 16 vCPUs (AMD EPYC), summing to 13 min.", "r²SCAN+U single point, 12 runs (spin-polarised): from 20 s (42 atoms, 6 k-points, cell with vacuum) to 1.9 min (84 atoms, 8 k-points, cell with vacuum) on 16 vCPUs (AMD EPYC), summing to 11 min.", "r²SCAN+U single point, 2 runs (14 atoms, spin-polarised): 29 s (60 k-points) and 33 s (72 k-points) on 4 vCPUs (AMD EPYC).", "r²SCAN+U single point with band energies, 4 runs (spin-polarised, cell with vacuum): from 2.9 min (70 atoms, 12 k-points, bands at 29 k-points) to 4.9 min (84 atoms, 8 k-points, bands at 22 k-points) on 16 vCPUs (AMD EPYC), summing to 16 min.", "r²SCAN+U single point with band energies (14 atoms, 36 k-points, bands at 1 k-point, spin-polarised): 16 s on 4 vCPUs (AMD EPYC).", "HSE06 single point with band energies (14 atoms, 36 k-points, bands at 1 k-point, spin-polarised): 32 s on 16 vCPUs (Intel Xeon).", "HSE06 single point, unfinished (56 atoms, 6 k-points, spin-polarised, cell with vacuum): 5.0 h on 16 vCPUs (AMD EPYC).", "HSE06 single point, 2 runs (42 atoms, 6 k-points, spin-polarised, cell with vacuum): 33 to 39 min each on 16 vCPUs (AMD EPYC).", "Together these used 116 vCPU-hours.", "These runs were for 4 cuts of its faces together."]}}